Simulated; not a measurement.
{"property": "core-level binding energies and their shifts (XPS)", "surface": "bare W(110)", "species": "O2 (oxygen), adsorbed whole. 1 of its O is bonded to 1 W of the surface.", "structure_from": "r²SCAN+rVV10 in our DFT code relaxed it, after a search with a learned potential. It's the lowest structure found in which the adsorbate stays whole, but the search also met a lower product of a reaction. In that functional it lies at -1.39 eV from the clean slab and the free adsorbate.", "series": ["Core levels after adsorption of light diatomic gases on bare W(110), changing the molecule", "Core levels after adsorption of oxidants on bare W(110), changing the oxidant", "Core levels after adsorption of O2 on the close-packed faces of bare metals, changing the metal", "Core levels after adsorption of O2 on the metals, nitrides and oxides that meet in selective deposition, changing the surface"], "slab": "The slab was cut from the bulk crystal, with 4 atomic layers. The lowest 2 are held at the bulk's places. Here its cell has 64 W and 2 O in all, on 1.13 nm², which makes 0.88 of the added species per nm².", "definition": "A binding energy is the energy that takes one electron out of that atom's core shell, with the other electrons relaxed and the nuclei held, as in the main line of an X-ray photoelectron spectrum (XPS). It counts from the Fermi level. For a shift from a gas, the clean face's work function is added. A shift is this line less the other, so that a positive one is a higher binding energy. Its initial-state part is the change in the depth of the shell's Kohn–Sham level without a hole, and its final-state part is the rest, which is negative where the hole is better screened. Satellites, multiplets and vibrations are left out.", "method": "Plane-wave PAW DFT in VASP 6.6.1, in r²SCAN, RPBE and PBEsol, all on that one structure, with a cutoff of 450 eV, real-space projectors, Gaussian smearing of 0.15 eV, a Γ-centred 3×3 mesh, and the Coulomb kernel cut off across the vacuum. The PAW files are W_sv_GW and O. Each energy is the difference of two self-consistent total energies, with and without the hole (ΔSCF). The hole is spherical and has no spin, and the rest of the core is frozen. The runs have no spin. The electron goes to the Fermi level. Our own classical correction, for a charge and its mirror image with the calculated dipole, takes out the repulsion of the hole's periodic images. Charges are Bader's, from critic2, and count the hole's own. They're only a rough guide to a shift, since a hole makes its atom's basin swell, and the border between two atoms of one element moves easily. So a species' gain of Bader electrons overstates what the hole draws from the slab, most of all where its atom is bonded to the surface. A bond here is a distance within about 0.4 Å of the sum of two covalent radii.", "scale": "The calculation gives only differences, so each functional is made to match one measured line of each element, which no shift depends on: O 1s at 539.9 eV in H2O gas (as given by Ozaki et al., 2016); W 4f7/2 at 31.4 eV from the Fermi level in tungsten (as given by the X-Ray Data Booklet).", "known_errors": "Our lab check was on faces of metals, clean and with atoms or small molecules. r²SCAN missed 19 measured shifts of the substrate's own top atoms by 0.07 eV on average, or 20% of their mean size (RPBE by 0.06 eV and PBEsol by 0.06 eV), and by 0.1 at most, and had the right sign in 15 of the 15 of 0.2 eV or more. It missed 34 binding energies by 0.20 eV on average, or 0.05% (RPBE by 0.26 eV and PBEsol by 0.27 eV), and by 0.7 at most. In a change of those from one species or surface to another it missed by 0.29 eV, or 23% of the changes' mean size. That met our own marks. It had no case like this one, with such a species on this sort of substrate, so these values' errors may be larger. On the molecules by which we chose the PAW files, r²SCAN's shifts differed on average from those of all-electron PySCF, whose whole core relaxes, by 0.03 eV for O (2%; 8 molecules; 0.05 eV in the final-state part alone) and 0.07 eV for W (1%; 4 molecules; 0.03 eV in the final-state part alone). In tests on Al, Cu or Ru, a line moved by 0.02 eV on average and 0.07 at most with the holes twice as far apart, at the same coverage (6 holes, in PBEsol); by 0.01 eV on average and 0.02 at most with a finer k-mesh (6 holes, in PBEsol); by 0.04 eV on average and 0.14 at most with a cutoff of 600 eV and exact projectors (6 holes, in r²SCAN). At the top of a tall species the holes' distance moved one by 0.11 eV. No thicker slab of a metal was tested. No shift of a surface species from a free molecule was checked against measurements, and such a one also has the error of the face's vacuum level. The lines are for this coverage, and include the field of the species in the other cells. In three PBEsol tests outside metals, a quarter of the coverage moved a line by 0.14 to 0.37 eV, or 14 to 27% of the species' change to the vacuum level. A line also depends on its structure: bonds 0.02 Å shorter moved one molecule's Hf 4f by 0.22 eV.", "substrate": {"about": "Its own lines are of a hole in a supercell of 64 atoms of the bulk crystal, at the slab's calculated lattice. The scales' crystals have lattices of their own, so even a pure metal's line can differ a little from the one that sets its scale.", "binding_energy_eV": {"W 4f7/2": {"r²SCAN": 31.39, "RPBE": 31.39, "PBEsol": 31.39}}, "clean_face's_work_function_eV": {"r²SCAN": 4.92, "RPBE": 4.68, "PBEsol": 4.92}, "work_function_with_the_species_in_r²SCAN_eV": 5.54}, "lines": [{"line": "O 1s", "atom": "O1", "which_is": "O in O2, bonded to O, and to W of the surface", "atoms_like_it_with_itself": 1, "bond_lengths_ang": {"O": [1.27], "surface W": [1.82]}, "height_over_the_clean_face's_outermost_heavy_atom_ang": 2.1, "binding_energy_eV": {"r²SCAN": 532.43, "RPBE": 532.55, "PBEsol": 532.79}, "shifts": [{"from": "free H2O's O bonded to 2 H", "eV": {"r²SCAN": -2.55, "RPBE": -2.67, "PBEsol": -2.19}, "initial-state_part_in_r²SCAN_eV": 3.86, "final-state_part_in_r²SCAN_eV": -6.41}], "in_r²SCAN": {"bader_charge_without_and_with_the_hole_e": [-0.53, -0.4], "species'_gain_of_bader_electrons_with_the_hole": 0.87, "correction_for_the_hole's_images_already_included_eV": 0.0}}, {"line": "O 1s", "atom": "O2", "which_is": "O in O2, bonded to O", "atoms_like_it_with_itself": 1, "bond_lengths_ang": {"O": [1.27]}, "height_over_the_clean_face's_outermost_heavy_atom_ang": 3.3, "binding_energy_eV": {"r²SCAN": 530.14, "RPBE": 530.32, "PBEsol": 530.46}, "shifts": [{"from": "free H2O's O bonded to 2 H", "eV": {"r²SCAN": -4.84, "RPBE": -4.89, "PBEsol": -4.53}, "initial-state_part_in_r²SCAN_eV": 1.16, "final-state_part_in_r²SCAN_eV": -6.0}], "in_r²SCAN": {"bader_charge_without_and_with_the_hole_e": [-0.19, -0.15], "species'_gain_of_bader_electrons_with_the_hole": 0.84, "correction_for_the_hole's_images_already_included_eV": -0.01}}, {"line": "W 4f7/2", "atom": "W3", "which_is": "surface W bonded to 10 W, and to O of the species", "atoms_like_it_with_itself": 1, "bond_lengths_ang": {"W": "2.77 to 3.26", "species O": [1.82]}, "height_over_the_clean_face's_outermost_heavy_atom_ang": 0.3, "binding_energy_eV": {"r²SCAN": 31.56, "RPBE": 31.54, "PBEsol": 31.55}, "shifts": [{"from": "the substrate's own line", "eV": {"r²SCAN": 0.17, "RPBE": 0.15, "PBEsol": 0.16}, "initial-state_part_in_r²SCAN_eV": 0.18, "final-state_part_in_r²SCAN_eV": -0.01}], "in_r²SCAN": {"bader_charge_without_and_with_the_hole_e": [0.47, -0.07], "correction_for_the_hole's_images_already_included_eV": 0.0}}], "agreement_of_the_functionals": {"shifts_whose_sign_they_agree_on": 3, "shifts_whose_sign_they_disagree_on": 0, "their_mean_span": "0.29 eV, or 11% of the shifts' mean size"}, "clean_face's_top_atoms'_binding_energies_in_r²SCAN_eV": ["W bonded to 10 W, 0.0 Å deep: 31.16", "W bonded to 14 W, 2.2 Å deep: 31.40"], "structure": {"about": "In Å, with z along the outward normal. The atoms with lines are numbered, and the rest of the species and the slab's nearest atoms follow.", "cell_ang": [[10.951, 0.0, 0.0], [-3.65, 10.325, 0.0], [0.0, 0.0, 20.0]], "atoms": ["O1 0.00 0.00 0.00", "O2 0.00 0.00 1.27", "W3 0.00 0.00 -1.82", "W 0.92 -2.60 -2.09", "W -0.92 2.60 -2.09", "W 2.76 0.00 -2.09", "W -2.76 0.00 -2.09", "W -0.92 -1.30 -4.25", "W 0.92 1.30 -4.25", "W 1.84 2.60 -2.11", "W -1.84 -2.60 -2.11", "W -1.80 1.27 -4.23", "W 1.80 -1.27 -4.23"]}, "run_times": ["the ground state of a slab in VASP, in PBEsol and then RPBE and then r²SCAN (66 atoms): 6,674 s on 16 vCPUs (Intel Xeon).", "a core hole of a slab in VASP, in PBEsol and then RPBE and then r²SCAN, 3 runs (66 atoms): 3,019 to 5,287 s each on 16 vCPUs (AMD EPYC)."]}